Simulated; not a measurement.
{"formula": "C12H11N5O", "space_group": "P2_1", "property": "spin–orbit splittings at the band edges", "method": {"name": "r²SCAN with spin–orbit coupling", "program": "dft", "known_error": "In our tests on 11 semiconductors with no atom heavier than tellurium, r²SCAN's split-off energies were typically 5% under the measured ones (in Carrier and Wei, arXiv:cond-mat/0403409), while its gaps are usually too narrow, and its spin splittings have had only one test against measurement (Sakano et al., arXiv:1205.3005)."}, "notes": ["The bands, and so the gap, were made self-consistent with spin–orbit coupling, with no atom moved.", "Coordinates of k are in the reciprocal axes of the conventional cell.", "The remaining notes are on the crystal's structure and ground state.", "In a crystal of molecules, the gap in r²SCAN+rVV10 was typically 35 to 45% narrower than by G₀W₀ in our tests."], "structure": {"cell": {"a": 8.333, "b": 6.602, "c": 10.026, "beta": 91.38}, "sites": [["C", "2a", 0.0141, 0, 0.3076], ["C", "2a", 0.0614, 0.8046, 0.3444], ["C", "2a", 0.1054, 0.1653, 0.3512], ["C", "2a", 0.132, 0.5297, 0.7786], ["C", "2a", 0.1733, 0.0317, 0.0102], ["C", "2a", 0.1987, 0.7745, 0.4228], ["C", "2a", 0.243, 0.1354, 0.4298], ["C", "2a", 0.2899, 0.94, 0.4654], ["C", "2a", 0.317, 0.0163, 0.0874], ["C", "2a", 0.3731, 0.8256, 0.1249], ["C", "2a", 0.4748, 0.3149, 0.7993], ["C", "2a", 0.4767, 0.6845, 0.8098], ["H", "2a", -0.0087, 0.6761, 0.3089], ["H", "2a", 0.0694, 0.3171, 0.3215], ["H", "2a", 0.1423, 0.414, 0.8564], ["H", "2a", 0.1349, 0.6803, 0.8237], ["H", "2a", 0.182, 0.6446, 0.0694], ["H", "2a", 0.2352, 0.6226, 0.4508], ["H", "2a", 0.3139, 0.2644, 0.4632], ["H", "2a", 0.3096, 0.1704, 0.7079], ["H", "2a", 0.3503, 0.5175, 0.1271], ["H", "2a", 0.3975, 0.9172, 0.5267], ["H", "2a", 0.4135, 0.821, 0.7787], ["O", "2a", 0.2724, 0.5098, 0.6935], ["N", "2a", 0.0557, 0.0405, 0.9461], ["N", "2a", 0.2996, 0.6503, 0.0972], ["N", "2a", 0.3911, 0.1963, 0.1211], ["N", "2a", 0.4105, 0.5044, 0.7725], ["N", "2a", 0.4133, 0.1457, 0.7613]], "relaxed_in": "r²SCAN+rVV10", "starting_structure": "a measured one from the Crystallography Open Database"}, "values": {"r²SCAN_gap_without_the_coupling_eV": 2.66, "r²SCAN_gap_with_the_coupling_eV": 2.66, "valence_top_at": "near k = (0.5, 0.38, −0.5)", "conduction_bottom_at": "near k = (0.04, 0.29, 0.46)", "valence_spin_splitting_meV": 0, "conduction_spin_splitting_meV": 0}, "ground_state": {"method": "r²SCAN+rVV10", "program": "dft", "energy_above_hull_meV_per_atom": 294, "magnetic_order": "none"}, "notes_on_the_results": {"notes": ["Without the coupling, neither edge is a threefold level that lies clear of the other bands, so no split-off energy is given.", "Spins at the valence edge: the band's two branches lie within 1 meV of each other. The edge lies 0.119 Å⁻¹ from the zone-boundary point k = (0.5, 0.5, −0.5), where time reversal makes them meet, and 30 meV higher than the band there. That is more than the splitting, so the edge has been moved by something else, and no linear coefficient describes it.", "Spins at the conduction edge: the band's two branches lie within 1 meV of each other. The edge is a valley away from the k-points at which time reversal makes them meet, so it has no linear coefficient.", "The remaining notes are on the crystal's structure and ground state.", "Its volume ends 6% smaller than in the measured structure from which it began. The calculation leaves out thermal and zero-point expansion."]}, "run_times": {"this_property": ["r²SCAN single point, 2 runs (58 atoms): 17 s (24 k-points) and 33 s (72 k-points) on 16 vCPUs (Intel Xeon).", "r²SCAN single point with band energies, 2 runs (58 atoms, 24 k-points): 42 s (bands at 55 k-points) and 44 s (bands at 45 k-points) on 16 vCPUs (Intel Xeon).", "r²SCAN+SOC single point with band energies (58 atoms, 24 k-points, with a search for the band edges over many further k-points): 3.7 min on 16 vCPUs (Intel Xeon).", "Together these used 95 vCPU-minutes."]}}